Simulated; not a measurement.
{"formula": "Ag2MoI4O14", "space_group": "C2/c", "property": "a calculation that gave no result", "of": "the paramagnet's gap, local moments and mass enhancement, from its d electrons' repulsion", "method": {"name": "DFT+DMFT, starting from the crystal as relaxed in r²SCAN", "program": "Quantum ESPRESSO 7.5", "settings": {"double_counting": "following", "kelvin": 600, "anion_u": true}, "in_general": "Dynamical mean-field theory solves open d shells' density–density repulsion by quantum Monte Carlo, without magnetic order, spin–orbit coupling or correlations between atoms. It starts from DFT, with a fixed U lowering anions' p levels. U is from linear response (±0.5 eV), and J 70% of the atom's. Gaps are mostly within 1 eV of measurement (Fe₂O₃'s is nearly doubled), γ within about threefold. Some Mott insulators stay metallic. Its bands are r²SCAN's, or PBEsol's if that loop fails, lets a d count run away or loses a high spin. In our tests its gaps on r²SCAN's and PBEsol's bands differed by up to about 0.8 eV, either way. On r²SCAN's its γ was lower in 9 of 10 metals, typically by 15%, and so further below measurement in 8. On r²SCAN's bands over a third of the high-spin oxides of Mn, Fe and Co didn't settle, and so got no values. On PBEsol's, the fluoride MnF₂'s gap is 2 to 4 eV too narrow. Quantum ESPRESSO gives the bands and U. TRIQS gives the orbitals and lattice sums, and w2dynamics the Monte Carlo, which TRIQS repeats. Our own scripts run the loop, fit the self-energy, and derive gaps, masses and γ."}, "notes": ["Its times may leave out other runs that it had begun."], "structure": {"cell": {"a": 12.571, "b": 5.702, "c": 17.516, "beta": 99.07}, "sites": [["Ag", "8f", 0.1747, -0.0014, 0.4615], ["Mo", "4e", 0, 0.9264, 0.25], ["I", "8f", 0.0435, 0.4134, 0.5886], ["I", "8f", 0.2125, 0.5048, 0.8265], ["O", "8f", 0.0128, 0.151, 0.8592], ["O", "8f", 0.0493, 0.3062, 0.9976], ["O", "8f", 0.1093, 0.1107, 0.2552], ["O", "8f", 0.1146, 0.3707, 0.7491], ["O", "8f", 0.1224, 0.3899, 0.3907], ["O", "8f", 0.1619, 0.2553, 0.5681], ["O", "8f", 0.2362, 0.2547, 0.1213]], "relaxed_in": "r²SCAN", "starting_structure": "a measured one from the Crystallography Open Database"}, "notes_on_the_results": {"notes": ["In PBEsol without spin, the d shells of Ag and Mo have under 0.25 states in the nearest 1.5 eV of the filled bands or of the empty ones. That is this method's cut-off, so it finds no open shell to correlate."]}, "run_times": {"this_calculation": ["Quantum ESPRESSO, PBEsol ground state with its orbital projections (42 atoms): 3.0 min on 16 vCPUs (AMD EPYC)."]}}